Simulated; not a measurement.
{"formula": "K2CuNbS4", "space_group": "Fddd", "property": "phonon spectrum", "method": {"name": "harmonic phonons by finite displacements in r²SCAN+rVV10", "program": "The DFT code for the forces and phonopy 4.13 for the interpolation, with our own scripts for the force constants and sums", "known_error": "In our tests of r²SCAN on insulators without moments, the highest optical frequency at Γ, without any longitudinal shift, was typically 1.3% from the measured one (91 crystals) and the entropy at 298 K 1.2% (62), with nine in ten within about 6 and 4%, but one soft polar mode was 30% too low."}, "notes": ["The force constants are from frozen waves at 5 distinct wavevectors, on a superlattice that is at least 11 Å across.", "The LO–TO splitting is from Born charges and ε∞ found by perturbation theory with r²SCAN.", "The optical frequencies at Γ are without the shift of the longitudinal modes.", "The sums over the modes are given whether or not the crystal survives to each temperature, and leave out anharmonicity and thermal expansion.", "An instability between the calculated wavevectors could be missed, as could a weak one to a uniform strain.", "The Debye temperature is that of a Debye spectrum with the same mean frequency, and can lie far from the usual one, which rests on the sound waves.", "The dispersion's lines are in the reciprocal axes of the conventional cell, and run from Γ up to the wave that doubles the primitive cell. A point with * is interpolated, which is least sure for the lowest branches, and can make a real mode imaginary. At ζ = 0 the longitudinal modes have their shift for that direction.", "Wavevectors q are in the reciprocal axes of the conventional cell. After ≡ comes the shortest equivalent one.", "The remaining notes are on the crystal's structure and ground state.", "r²SCAN+rVV10 puts Cu's and Ag's filled d levels too high, so such a compound's gap is typically 0.6 to 1.1 eV too narrow, and can close."], "values": {"has_imaginary_modes": false, "highest_frequency_cm-1": 465, "optical_frequencies_at_gamma_cm-1": [31, 32, 48, 51, 65, 81, 82, 85, 88, 90, 96, 101, 104, 104, 105, 109, 112, 114, 116, 117, 118, 157, 160, 161, 173, 173, 174, 202, 204, 216, 218, 222, 222, 251, 252, 260, 261, 425, 430, 430, 436, 441, 442, 448, 457], "highest_longitudinal_frequency_at_gamma_cm-1": 463, "frequencies_at_zone_boundary_cm-1": {"q = (0, 0, 1)": [17, 17, 26, 26, 47, 47, 52, 52, 79, 79, 87, 87, 98, 98, 100, 100, 103, 103, 109, 109, 118, 118, 127, 127, 160, 160, 165, 165, 174, 174, 203, 203, 218, 218, 222, 222, 252, 252, 261, 261, 427, 427, 432, 432, 445, 445, 455, 455], "q = (0, 1, 0)": [37, 37, 45, 45, 64, 64, 66, 66, 79, 79, 84, 84, 93, 93, 96, 96, 106, 106, 110, 110, 111, 111, 128, 128, 151, 151, 164, 164, 171, 171, 203, 203, 217, 217, 223, 223, 254, 254, 260, 260, 426, 426, 435, 435, 450, 450, 454, 454], "q = (1, 0, 0) ≡ (0, 1, 1)": [42, 42, 43, 43, 65, 65, 68, 68, 72, 72, 90, 90, 92, 92, 94, 94, 106, 106, 108, 108, 118, 118, 123, 123, 151, 151, 167, 167, 169, 169, 203, 203, 217, 217, 223, 223, 254, 254, 260, 260, 426, 426, 435, 435, 448, 448, 455, 455], "q = (1/2, 1/2, 1/2)": [45, 45, 54, 56, 67, 67, 69, 70, 74, 82, 83, 84, 92, 93, 102, 103, 106, 111, 112, 113, 118, 120, 149, 151, 155, 157, 163, 163, 172, 172, 173, 178, 221, 221, 223, 225, 240, 242, 275, 276, 424, 427, 438, 440, 443, 448, 451, 464]}, "dispersion_cm-1": {"(ζ, 0, 0)": {"ζ = 0": [0, 0, 0, 31, 32, 48, 51, 65, 81, 82, 88, 90, 90, 96, 104, 104, 105, 109, 110, 112, 114, 116, 117, 118, 157, 160, 161, 173, 173, 174, 203, 204, 216, 218, 221, 222, 252, 253, 260, 261, 425, 430, 436, 441, 442, 448, 457, 463], "ζ = 1/2*": [40, 46, 54, 58, 66, 69, 69, 69, 70, 82, 85, 87, 91, 94, 99, 103, 106, 110, 111, 114, 118, 119, 149, 150, 157, 159, 163, 163, 170, 171, 172, 179, 220, 221, 223, 226, 240, 242, 275, 276, 423, 428, 437, 438, 446, 447, 454, 462], "ζ = 1": [42, 42, 43, 43, 65, 65, 68, 68, 72, 72, 90, 90, 92, 92, 94, 94, 106, 106, 108, 108, 118, 118, 123, 123, 151, 151, 167, 167, 169, 169, 203, 203, 217, 217, 223, 223, 254, 254, 260, 260, 426, 426, 435, 435, 448, 448, 455, 455]}, "(0, ζ, 0)": {"ζ = 0": [0, 0, 0, 31, 32, 48, 51, 65, 82, 85, 85, 88, 90, 96, 101, 104, 105, 106, 109, 112, 114, 117, 118, 138, 157, 160, 161, 173, 173, 174, 202, 204, 216, 218, 221, 224, 251, 252, 260, 261, 425, 430, 430, 441, 442, 448, 454, 457], "ζ = 1/2*": [18, 26, 39, 43, 48, 53, 58, 62, 82, 83, 85, 85, 91, 91, 100, 102, 104, 107, 109, 111, 112, 112, 125, 135, 156, 156, 159, 169, 172, 173, 202, 204, 217, 218, 222, 224, 252, 253, 260, 261, 425, 428, 432, 439, 445, 450, 454, 455], "ζ = 1": [37, 37, 45, 45, 64, 64, 66, 66, 79, 79, 84, 84, 93, 93, 96, 96, 106, 106, 110, 110, 111, 111, 128, 128, 151, 151, 164, 164, 171, 171, 203, 203, 217, 217, 223, 223, 254, 254, 260, 260, 426, 426, 435, 435, 450, 450, 454, 454]}, "(0, 0, ζ)": {"ζ = 0": [0, 0, 0, 31, 32, 48, 51, 65, 81, 82, 85, 90, 95, 96, 101, 104, 104, 105, 112, 114, 116, 117, 118, 129, 157, 160, 161, 173, 173, 174, 202, 204, 218, 219, 221, 222, 251, 252, 260, 261, 425, 430, 430, 436, 442, 448, 454, 457], "ζ = 1/2*": [10, 11, 26, 29, 29, 50, 51, 61, 80, 81, 86, 89, 96, 97, 102, 103, 103, 105, 106, 112, 118, 118, 123, 129, 160, 160, 161, 171, 173, 174, 202, 204, 218, 219, 222, 222, 251, 252, 260, 261, 425, 429, 431, 434, 443, 447, 454, 456], "ζ = 1": [17, 17, 26, 26, 47, 47, 52, 52, 79, 79, 87, 87, 98, 98, 100, 100, 103, 103, 109, 109, 118, 118, 127, 127, 160, 160, 165, 165, 174, 174, 203, 203, 218, 218, 222, 222, 252, 252, 261, 261, 427, 427, 432, 432, 445, 445, 455, 455]}}, "density_of_states": {"bin_width_cm-1": 25, "percent_of_modes": [0, 6, 10, 17, 15, 2, 12, 3, 9, 4, 4, 1, 0, 0, 0, 0, 1, 11, 4]}, "mean_frequency_cm-1": 185, "mean_frequency_by_element_cm-1": {"K": 95, "Cu": 134, "Nb": 229, "S": 232}, "debye_temperature_of_the_mean_frequency_K": 355, "widest_gap_cm-1": 147, "branch_groups": [{"branches": 32, "range_cm-1": [0, 204], "kinetic_energy_percent": {"K": 37, "S": 36, "Cu": 15, "Nb": 12}}, {"branches": 4, "range_cm-1": [216, 226], "kinetic_energy_percent": {"S": 80, "Cu": 20}}, {"branches": 2, "range_cm-1": [240, 254], "kinetic_energy_percent": {"S": 79, "Cu": 15}}, {"branches": 2, "range_cm-1": [260, 276], "kinetic_energy_percent": {"S": 91}}, {"branches": 8, "range_cm-1": [423, 465], "kinetic_energy_percent": {"S": 74, "Nb": 25}}], "zero_point_energy_meV_per_atom": 34.5, "vibrational_free_energy_meV_per_atom": {"50 K": 34, "100 K": 29, "200 K": 8, "298 K": -23, "600 K": -161, "1000 K": -403}, "vibrational_entropy_J_per_K_mol_atoms": {"50 K": 5.0, "100 K": 13.4, "200 K": 26.1, "298 K": 34.9, "600 K": 51.5, "1000 K": 64.0}, "isochoric_heat_capacity_J_per_K_mol_atoms": {"50 K": 8.6, "100 K": 15.4, "200 K": 20.9, "298 K": 22.8, "600 K": 24.4, "1000 K": 24.7}, "isochoric_specific_heat_at_298_K_J_per_g_K": 0.503, "mean_on_site_force_constant_N_per_m": {"K": 22, "Cu": 88, "Nb": 432, "S": 136}, "rms_displacement_along_one_axis_at_298_K_Å": {"K": 0.167, "Cu": 0.145, "Nb": 0.109, "S": 0.143}, "rms_displacement_along_one_axis_at_0_K_Å": {"K": 0.07, "Cu": 0.054, "Nb": 0.04, "S": 0.06}, "rms_displacement_by_axis_at_298_K_Å": {"K": {"a": 0.175, "b": 0.163, "c": 0.162}, "Cu": {"a": 0.1, "b": 0.156, "c": 0.171}, "Nb": {"a": 0.09, "b": 0.116, "c": 0.118}, "S": {"a": 0.124, "b": 0.152, "c": 0.152}}}, "structure": {"origin_choice": 2, "cell": {"a": 5.525, "b": 12.969, "c": 22.868}, "sites": [["K", "16g", 0.125, 0.125, 0.446], ["Cu", "8a", 0.125, 0.125, 0.125], ["Nb", "8b", 0.125, 0.125, 0.625], ["S", "32h", 0.1196, 0.2732, 0.9313]], "relaxed_in": "r²SCAN+rVV10", "starting_structure": "a measured one from the Crystallography Open Database"}, "ground_state": {"method": "r²SCAN+rVV10", "program": "dft", "energy_above_hull_meV_per_atom": 0, "magnetic_order": "none"}, "notes_on_the_results": {"notes": ["The zone's boundary is listed only where a wave doubles the cell. The softest mode there has 36% of its kinetic energy on S, 26% on Nb, 19% on K and 18% on Cu."]}, "run_times": {"this_property": ["r²SCAN+rVV10 single point, 60 runs: from 11 s (16 atoms, 96 k-points) to 1.7 min (32 atoms, 48 k-points) on 16 vCPUs, summing to 38 min.", "r²SCAN DFPT permittivity and Born charges with their ground state (16 atoms, 48 k-points, further k-points of its own for the field's response): 16 s on 16 vCPUs (Intel Xeon).", "phonopy, phonon spectrum and thermal properties from given force constants (16 atoms): 6 s on 4 vCPUs (AMD EPYC).", "phonopy, phonon density of states from given force constants (16 atoms): 3 s on 4 vCPUs (AMD EPYC).", "phonopy, phonon dispersion from given force constants (16 atoms): 2 s on 4 vCPUs (AMD EPYC).", "Together these used 10 vCPU-hours."]}}